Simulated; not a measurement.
{"formula": "MgMn3Br8", "space_group": "R-3m", "property": "effective masses", "method": {"name": "r²SCAN+U+rVV10 without spin–orbit coupling or phonons, as the bare bands' conductivity masses, averaged over each edge's carriers at 300 K", "program": "The DFT code and BoltzTraP2 26.3.1"}, "notes": ["A carrier's mass is the harmonic mean over directions.", "The distance to the next band is the least at one k-point, among the states within 0.1 eV of the edge.", "Spin–orbit coupling splits a degenerate valence top, and can make the holes' density-of-states mass lighter.", "The moments are held in their order, which a real crystal may have lost at 300 K. Another order, even of nearly the same energy, can halve or double a heavy mass.", "Values are capped at 50 mₑ. A heavier mass is only rough, and the interpolation's noise can make it far too light.", "These masses can depend strongly on the U, and with the same U two codes differed by a quarter in one of our tests. Real carriers in such a crystal may hop as small polarons, which are left out.", "The remaining notes are on the crystal's structure and ground state.", "In our tests on five chlorides and bromides, the gap in r²SCAN with a U was up to 1.5 eV too narrow.", "r²SCAN+U+rVV10 can choose the wrong magnetic order, or give one to a crystal that really has none."], "caution": "Some of these results are doubtful; see the notes after them.", "values": {"electron_mass_mₑ": 2.2, "electron_masses_by_direction_mₑ": {"in the ab plane": 1.5, "along c": "over 50"}, "electron_density_of_states_mass_mₑ": 4.0, "effective_density_of_conduction_states_at_300_K_per_cm3": 2e+20, "distance_to_the_next_conduction_band_of_its_spin_eV": 0.01, "hole_mass_mₑ": 3.0, "hole_masses_by_direction_mₑ": {"in the ab plane": 2.0, "along c": "over 50"}, "hole_density_of_states_mass_mₑ": 6.6, "effective_density_of_valence_states_at_300_K_per_cm3": 4.3e+20, "distance_to_the_next_valence_band_of_its_spin_eV": 0.0}, "structure": {"cell": {"a": 7.707, "c": 18.805}, "sites": [["Mg", "3a", 0, 0, 0], ["Mn", "9e", 0.5, 0, 0], ["Br", "6c", 0, 0, 0.2526], ["Br", "18h", 0.1655, 0.8345, 0.0803]], "relaxed_in": "r²SCAN+U+rVV10 (U = 1.7 eV on Mn)", "starting_structure": "a calculated one from the Alexandria database"}, "ground_state": {"method": "r²SCAN+U+rVV10", "program": "dft", "energy_above_hull_meV_per_atom": 0, "magnetic_order": "antiferromagnetic"}, "notes_on_the_results": {"notes": ["Electrons: 1.50 mₑ in the ab plane and 210 along c, with a harmonic mean of 2.25. Their density-of-states mass, with all bands and valleys, is 4.03 mₑ. At the edge's own wavevector, the next band of its spin lies 0.03 eV higher. Among the states within 0.1 eV of the edge, that vertical distance falls to about 0.01 eV.", "Holes: 2.03 mₑ in the ab plane and 330 along c, with a harmonic mean of 3.04. Their density-of-states mass, with all bands and valleys, is 6.64 mₑ. Two bands of one spin meet at the edge, to within 5 meV.", "The magnetic cell is twice as large as the crystal's primitive cell. That folds the bands, so the next band can be the same one, brought from another wavevector."], "on_the_method": {"known_error": "We have no test on magnets or on bands as narrow as its holes', whose masses depend strongly on the functional and the U, and whose real carriers often hop as small polarons."}}, "run_times": {"this_property": ["r²SCAN+U+rVV10 single point with band energies, 7 runs (24 atoms, 64 k-points, spin-polarised): from 21 s (bands at 1 k-point) to 4.5 min (bands at 320 k-points) on 16 vCPUs (Intel Xeon), summing to 14 min.", "BoltzTraP2, band interpolation and Boltzmann transport (24 atoms, 20 bands, 414 irreducible k-points): 8 s on 4 vCPUs (AMD EPYC).", "Together these used 3.6 vCPU-hours."]}}